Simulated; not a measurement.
{"formula": "K2PdSe10", "space_group": "Pbam", "property": "relaxed structure and ground state", "method": {"name": "PBE+D3", "program": "dft", "in_general": "The crystal is relaxed with density functional theory in a plane-wave PAW code, using PBE+D3, with spin. That is PBE, a GGA functional, with the D3(BJ) correction for dispersion forces. DFT starts from a learned potential's guess (PET-MAD or PET-OMat) where that lies near the starting structure, and from the starting structure too where the guess goes far. A few collinear magnetic orders are tried wherever a moment survives, and the relaxation keeps the starting symmetry unless such an order lowers it. All this is at 0 K, for perfectly ordered crystals, without zero-point energy, spin–orbit coupling or a Hubbard U."}, "structure": {"cell": {"a": 8.183, "b": 16.247, "c": 10.988}, "sites": [["K", "4g", 0.221, 0.1252, 0], ["K", "4h", 0.2351, 0.3885, 0.5], ["Pd", "4e", 0, 0, 0.2518], ["Se", "4g", 0.1454, 0.4135, 0], ["Se", "4h", 0.1675, 0.1771, 0.5], ["Se", "8i", 0.0324, 0.8509, 0.2357], ["Se", "8i", 0.152, 0.6545, 0.3314], ["Se", "8i", 0.1948, 0.3232, 0.1671], ["Se", "8i", 0.2024, 0.5159, 0.2668]], "relaxed_in": "PBE+D3", "starting_structure": "a measured one from the Crystallography Open Database", "before_relaxation": {"space_group": "Pbam", "cell": {"a": 8.293, "b": 16.432, "c": 10.987}, "sites": [["K", "4g", 0.2224, 0.1256, 0], ["K", "4h", 0.2329, 0.3881, 0.5], ["Pd", "4e", 0, 0, 0.2515], ["Se", "4g", 0.1464, 0.4106, 0], ["Se", "4h", 0.1729, 0.1763, 0.5], ["Se", "8i", 0.0353, 0.8535, 0.2322], ["Se", "8i", 0.1555, 0.6524, 0.3329], ["Se", "8i", 0.1992, 0.3249, 0.1666], ["Se", "8i", 0.2083, 0.5175, 0.2692]]}}, "values": {"volume_Å3_per_atom": 28.1, "density_g_per_cm3": 4.43, "formation_energy_eV_per_atom": -0.371, "band_gap_eV": 0.58, "least_direct_gap_eV": 0.58, "magnetic_order": "none"}, "measured": ["The calculation began from the structure of COD 8107492 (Kim, Zeitschrift für Kristallographie - New Crystal Structures, 2023, doi:10.1515/ncrs-2023-0081)."], "notes_on_the_results": {"notes": ["Relaxed K₂PdSe₁₀: space group Pbam, 52 atoms in the primitive cell, 28.10 Å³ per atom, 4.43 g/cm³", "Neighbours: K1 and K2 have 10 Se at 3.30 to 3.82 Å [2 more Se at 4.33 to 4.37 Å]. Pd has 4 Se (2 at 2.44 and 2 at 2.45 Å) [PdSe₄ square]. Se1, Se2, Se4 and Se5 have 2 Se at 2.38 to 2.40 Å (101 to 107° apart) and 2 K at 3.48 to 3.82 Å. Se3 and Se6 have 1 Se at 2.40 Å, 1 Pd at 2.44 to 2.45 Å (Se–Se–Pd 107 to 108°) and 2 K at 3.30 to 3.53 Å. The shortest K–Pd distance is 3.88 Å.", "DFT ends in this structure both from the starting structure and from a learned potential's guess.", "Formation energy: −0.371 eV per atom, from bcc K (space group Im-3m), fcc Pd (space group Fm-3m) and trigonal Se (space group P3_121).", "Magnetism: no moments survive from a start with parallel spins.", "Band gap (PBE+D3): 0.58 eV, direct, at Γ."]}, "run_times": {"this_calculation": ["The learned potential PET-MAD, first guess at the structure, which DFT may not use (52 atoms): 24 s on 4 vCPUs (AMD EPYC).", "PBE+D3 single point, 5 runs (52 atoms): from 27 s (32 k-points) to 45 s (8 k-points, spin-polarised) on 16 vCPUs, summing to 2.8 min.", "PBE+D3 relaxation, 2 runs (52 atoms): 27 s (8 k-points, 6 steps) and 51 s (12 k-points, 9 steps) on 16 vCPUs (AMD EPYC).", "PBE+D3 single point with band energies, 2 runs (52 atoms, 16 k-points): 28 s (bands at 4 k-points) and 71 s (bands at 36 k-points) on 16 vCPUs (AMD EPYC).", "s-dftd3, D3 dispersion energies at several volumes (52 atoms): 2 s on 4 vCPUs (AMD EPYC).", "Together these used 93 vCPU-minutes."]}}